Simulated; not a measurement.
{"step": "Ga• + H₂S → Ga–SH + H", "site": "a dangling bond on Ga, backed by two As and one O", "place": "0.5 Å into the In₀.₅Ga₀.₅As from interface 2, the lower cation-terminated (001) face of In₀.₅Ga₀.₅As under Al₂O₃", "stack": "Al₂O₃ on cation-terminated In₀.₅Ga₀.₅As(001)", "series": ["a molecule that passivates one dangling bond and frees an H atom (at H122, a dangling bond on Ga, backed by two As and one O) in a stack of Al₂O₃ on cation-terminated In₀.₅Ga₀.₅As(001), by the molecule"], "model": "The clean cell has 262 atoms and is 11.8 × 11.7 Å in the plane. It repeats 19 Å of In₀.₅Ga₀.₅As and 13 Å of amorphous Al₂O₃, with no vacuum. The cell is a periodic stack of 19 Å of In₀.₅Ga₀.₅As(001), at its own r²SCAN lattice in the plane, and 13 Å of amorphous Al₂O₃, of about 3.2 g/cm³. The alloy is ordered, with In and Ga in alternate planes that are normal to the interface. The channel's two faces have 19 In–O, 14 Ga–O and 2 Ga–H bonds. The film has just enough oxygen to close every shell. The learned potentials NEP89 and PET-MAD melted the film and cooled it over about 140 ps, with restraints that kept the faces' chosen bonds, the layers and a small dipole, and kept it from crystallising. It was chosen from several such quenches for a clean gap and a weak field in the channel, in r²SCAN. r²SCAN made and undid 12 defects in it, to let it settle, and relaxed its atoms and its period. A real interface has many local structures, and this is only one model. The disorder of so small a cell leaves a built-in field of about 0.5 V/nm in the film, in HSE06, which shifts its levels with depth.", "method": "Plane-wave PAW DFT in our DFT code, with waves that fade out about a cutoff of 510 eV and end at 561, the one k-point (¼, ¼, ¼) and 0.01 eV of Gaussian smearing. A model of springs sketched routes for this step, with its possible partners and the sides from which they meet. A learned potential followed those, and proposed 4 routes. The meta-GGA r²SCAN took a single point at each one's top, and relaxed the ends of each, with all atoms free in a fixed lattice. It ran a climbing-image nudged elastic band of five inner images on 3 of them, and the one with about the lowest top is given, with a preference for the named bonds and for low ends. The screened hybrid HSE06 then relaxed that route's ends and band again. The values in the double range-separated hybrid HISS and the long-range corrected hybrid LC-ωPBE are single points on HSE06's structures. The values in r²SCAN+rVV10 and the GGA RPBE are single points on r²SCAN's structures. The periodic images of each stage's fitted dipole are removed by this study's own model of layered dielectrics. Every functional's start, top and end were solved with a search for lower electronic states. This is one step at one site of one model, and another mechanism can be lower. The energies have no vibrations, tunnelling or temperature.", "known_errors": "Against 10 measured activation energies of H₂'s reaction with dangling bonds and of the H's loss, with zero-point terms, HSE06 was 0.35 eV off on average (16% of their size). That missed our marks, but beat predicting no change between like cases. The others' mean misses were: HISS 0.36 eV (17%), r²SCAN 0.39 eV (18%). At the Si and Ge of a channel, its barriers counted from H₂ in the gas were on average 0.33 eV too low (21%), and its energies to free an H atom 0.48 eV too high (18%). Some of the measured barriers count from H₂ dissolved in the oxide, which could move that first error by 0.1 eV (6%) either way. Those are all in Si, SiGe, SiC or SiO₂, and no other material's, passivant's or step's energy was checked. In 162 cases drawn at random, a wider search from another seed found a top over 0.1 eV lower in r²SCAN for 11, by up to 1.05 eV (65% of its barrier). In 124 cases, VASP's r²SCAN barrier on the same structures differed by 0.01 eV on average (0.9%). A site alone was relaxed once from the clean stack's structure, with no search for lower forms. ", "notes": ["In HSE06 and r²SCAN the H that is given off ends bonded to In21, and not as a free atom.", "In r²SCAN the end lies under 0.03 eV below the top, and so is hardly a minimum.", "The two paths differ in whether O165–Al213 changes, so some of the functionals' spread may come from that."], "conventions": "The reaction energy is the end's less the start's. Each is this route's own local minimum, with the reactants or the products side by side, and their lowest form can lie well under it. Atoms keep their numbers in the clean stack, but for added ones and the site's own H, which follow those, and z runs across the layers. Each near atom is given in one periodic image, so a bond may cross the cell's edge. An IAO charge is an atom's charge in our DFT code's intrinsic atomic orbitals.", "bonds_in_HSE06": {"broken": ["O165–Al213", "S263–H265"], "formed": ["Ga2–S263", "In21–H265"]}, "reverse_barrier_eV": {"HSE06": 0.05, "HISS": 0.07, "LC-ωPBE": 0.11, "r²SCAN": 0.03, "r²SCAN+rVV10": 0.02, "RPBE": 0.02}, "agreement_of_the_functionals": {"spread_of_the_barrier": "0.11 eV, or 11% of HSE06's barrier", "all_give_the_reaction_energy_one_sign": true}, "paths": {"HSE06": {"distance_along_it_angstrom": [0.0, 0.5, 1.15, 1.66, 2.22, 2.69, 3.08], "uncorrected_energy_eV": [0.0, 0.02, 0.36, 0.94, 1.01, 0.97, 0.96], "lengths_angstrom": {"Ga2–S263": [2.8, 2.78, 2.55, 2.4, 2.35, 2.34, 2.33], "In21–H265": [2.61, 2.62, 2.4, 2.05, 1.97, 1.93, 1.9], "O165–Al213": [2.12, 2.16, 2.38, 2.39, 2.41, 2.41, 2.46], "S263–H265": [1.35, 1.35, 1.37, 1.88, 2.42, 2.87, 3.18]}}, "r²SCAN": {"distance_along_it_angstrom": [0.0, 0.5, 1.08, 1.59, 2.15, 2.51, 2.8], "uncorrected_energy_eV": [0.0, 0.02, 0.42, 0.85, 0.91, 0.89, 0.88], "lengths_angstrom": {"Ga2–S263": [2.81, 2.77, 2.53, 2.41, 2.36, 2.35, 2.34], "In21–H265": [2.61, 2.61, 2.37, 2.0, 1.92, 1.9, 1.9], "S263–H265": [1.36, 1.35, 1.41, 1.95, 2.47, 2.8, 3.05]}}}, "hydrogen's_vibrations_in_r²SCAN": {"moving_atoms_with_all_others_held": ["H265"], "harmonic_modes_per_cm": {"start": [600, 839, 2428], "top": ["206i", 376, 901], "end": [288, 462, 997]}, "zero_point_energy_to_add_eV": {"barrier": {"H": -0.161, "D": -0.114}, "reverse_barrier": {"H": -0.029, "D": -0.021}, "reaction_energy": {"H": -0.131, "D": -0.093}}}, "electrons_in_HSE06": {"gap of In₀.₅Ga₀.₅As, eV": 0.52, "start": {"iao_charges": {"S263": 0.1, "H264": 0.14, "H265": 0.1, "Ga2": 0.52}, "hirshfeld_spins": {"In7": 0.31, "As15": 0.12, "O117": 0.08, "As10": 0.07}, "localised orbitals over the valence edge of In₀.₅Ga₀.₅As": [{"eV": 0.54, "spin": "up", "filling": 1.0, "largest_shares": {"In7": 0.27, "As15": 0.12, "As10": 0.08, "O117": 0.08}}]}, "top": {"iao_charges": {"S263": -0.11, "H264": 0.12, "H265": -0.02, "Ga2": 0.51}, "hirshfeld_spins": {"H265": 0.33, "As26": 0.11, "S263": 0.09, "In21": 0.07}, "localised orbitals over the valence edge of In₀.₅Ga₀.₅As": [{"eV": -0.71, "spin": "up", "filling": 1.0, "largest_shares": {"H265": 0.12, "As29": 0.08, "S263": 0.07, "As26": 0.06}}, {"eV": 0.71, "spin": "down", "filling": 0.0, "largest_shares": {"H265": 0.31, "As26": 0.1, "As10": 0.06, "S263": 0.06}}]}, "end": {"iao_charges": {"S263": -0.13, "H264": 0.12, "H265": -0.07, "Ga2": 0.51}, "hirshfeld_spins": {"As26": 0.28, "H265": 0.23, "In21": 0.07, "Ga34": 0.06}, "localised orbitals over the valence edge of In₀.₅Ga₀.₅As": [{"eV": 0.92, "spin": "down", "filling": 0.0, "largest_shares": {"H265": 0.22, "As26": 0.21, "Ga34": 0.07, "As13": 0.04}}]}}, "ends_in_HSE06": {"start": [{"atom": "S263", "bonds_angstrom": {"H264": 1.349, "H265": 1.353, "In5": 2.819}, "bond_angles_degrees": [85.3, 92.7, 100.5]}, {"atom": "H264", "bonds_angstrom": {"S263": 1.349}}, {"atom": "H265", "bonds_angstrom": {"S263": 1.353}}, {"atom": "Ga2", "bonds_angstrom": {"O118": 1.811, "As9": 2.446, "As10": 2.494}, "bond_angles_degrees": [103.4, 121.4, 131.9]}], "end": [{"atom": "S263", "bonds_angstrom": {"H264": 1.343, "Ga2": 2.333, "In5": 2.765}, "bond_angles_degrees": [99.2, 103.1, 136.7]}, {"atom": "H264", "bonds_angstrom": {"S263": 1.343}}, {"atom": "H265", "bonds_angstrom": {"In21": 1.897}}, {"atom": "Ga2", "bonds_angstrom": {"O118": 1.839, "S263": 2.333, "As9": 2.458, "As10": 2.504}, "bond_angles_degrees": [92.1, 95.0, 100.0, 120.2, 121.0, 125.7]}]}, "near_atoms_in_HSE06_angstrom": {"start": {"H265": [0.06, 0.69, -1.12], "In21": [1.21, 1.4, 1.12], "S263": [-0.27, 0.13, -2.3], "In5": [1.45, -1.97, -1.52], "Ga18": [-1.68, -1.61, 1.46], "As26": [-0.25, -0.11, 2.76], "Ga2": [-2.34, 1.67, -1.23], "As10": [-0.43, 3.01, -0.34], "As13": [2.92, -0.17, -0.27], "H264": [0.59, 0.91, -2.99], "As12": [-0.28, -3.1, 0.07], "As9": [-3.14, -0.33, -0.07], "O125": [1.42, -2.35, -3.58], "In7": [1.99, 3.59, -1.96], "O118": [-3.72, 2.11, -2.31], "O117": [3.38, 2.05, -3.07], "O121": [-3.35, -0.46, -3.46], "Al258": [-2.04, -0.68, -4.68], "In17": [-4.76, 1.26, 1.28], "O236": [-1.4, -2.47, -4.28], "O262": [-0.2, -0.54, -4.94], "O153": [1.2, 1.94, -4.91], "Al197": [-4.46, 0.91, -3.37], "O249": [-1.97, 1.18, -5.17], "Al135": [2.98, 1.55, -4.72], "Al142": [-0.23, 1.03, -5.69], "O165": [3.79, 0.0, -4.91], "Al213": [5.41, -1.17, -4.2]}, "top, those over 0.1 Å from the start": {"H265": [0.0, 0.0, 0.0], "In21": [1.14, 1.21, 1.05], "S263": [-0.55, 0.05, -2.36], "In5": [1.34, -1.85, -1.56], "As26": [-0.27, -0.19, 2.84], "Ga2": [-2.13, 1.47, -1.36], "As10": [-0.34, 2.92, -0.38], "H264": [0.31, 0.92, -2.93], "In7": [1.88, 3.69, -1.94], "O118": [-3.61, 2.04, -2.28], "O117": [3.18, 2.17, -2.93], "O262": [-0.17, -0.56, -5.11], "O153": [1.13, 2.01, -4.88], "Al135": [2.88, 1.64, -4.66], "O165": [3.61, 0.09, -4.85], "Al213": [5.51, -1.22, -4.14]}, "end, those over 0.1 Å from the start": {"H265": [0.2, -0.34, 0.68], "In21": [1.2, 1.24, 1.0], "S263": [-0.54, 0.06, -2.38], "In5": [1.32, -1.82, -1.57], "As26": [-0.31, -0.19, 2.88], "Ga2": [-2.11, 1.44, -1.36], "As10": [-0.33, 2.9, -0.38], "As13": [2.99, -0.21, -0.35], "H264": [0.28, 0.93, -2.99], "In7": [1.88, 3.69, -1.94], "O118": [-3.6, 2.03, -2.27], "O117": [3.19, 2.18, -2.94], "Al258": [-1.96, -0.66, -4.61], "O262": [-0.16, -0.57, -5.14], "O153": [1.12, 2.02, -4.88], "Al135": [2.87, 1.65, -4.66], "O165": [3.6, 0.09, -4.86], "Al213": [5.53, -1.24, -4.13]}}, "other_routes_in_r²SCAN": ["Its top lies 0.10 eV under the given one's, and in it O262–H264 also breaks and S263–H264 also forms.", "Its top lies 0.09 eV over the given one's."], "run_times": ["r²SCAN relaxation in our DFT code (262 atoms): 176 s on 16 vCPUs (AMD EPYC).", "r²SCAN single point with a search for lower states in our DFT code, 5 runs (261 to 264 atoms): 114 to 470 s each on 32 vCPUs (AMD EPYC, AMD EPYC 9755, Intel Xeon).", "sketches of the reaction's routes from a model of springs: 4 s on 2 vCPUs (AMD EPYC).", "searches for saddles and their ends with a learned potential, and not DFT (264 atoms): 132 s on one shared H100.", "r²SCAN single point in our DFT code, 4 runs (264 atoms): 201 to 447 s each on 16 vCPUs (AMD EPYC, Intel Xeon).", "r²SCAN relaxation of a reaction's end in our DFT code, 9 runs (261 to 264 atoms): 339 to 2,297 s each on 16 vCPUs (AMD EPYC, Intel Xeon, Intel Xeon 6975P-C).", "r²SCAN elastic band in our DFT code, 3 runs (264 atoms): 3,595 to 7,494 s each on 32 vCPUs (AMD EPYC 9755).", "HSE06 relaxation in our DFT code (262 atoms): 330 s on 32 vCPUs (AMD EPYC).", "HSE06 single point with a search for lower states in our DFT code, 2 runs (261 to 262 atoms): 55 to 70 s each on one H200.", "HSE06 relaxation of a reaction's end in our DFT code, 2 runs (264 atoms): 562 to 2,069 s each on 32 vCPUs (AMD EPYC, Intel Xeon).", "HSE06 elastic band in our DFT code (264 atoms): 423 s on one H100.", "HSE06 single point with a search for lower states in our DFT code, 3 runs (264 atoms): 61 to 78 s each on one H100.", "HSE06 relaxation of a reaction's end in our DFT code (261 atoms): 33 s on one H200.", "HISS single point with a search for lower states in our DFT code, 4 runs (262 to 264 atoms): 73 to 90 s each on one H100.", "HISS single point with a search for lower states in our DFT code (261 atoms): 80 s on one H200.", "RPBE single point with a search for lower states in our DFT code, 5 runs (261 to 264 atoms): 92 to 377 s each on 32 vCPUs (AMD EPYC, Intel Xeon).", "r²SCAN+rVV10 single point with a search for lower states in our DFT code, 5 runs (261 to 264 atoms): 99 to 292 s each on 32 vCPUs (AMD EPYC, Intel Xeon).", "LC-ωPBE single point with a search for lower states in our DFT code, 3 runs (264 atoms): 139 to 188 s each on one H100.", "LC-ωPBE single point with a search for lower states in our DFT code, 2 runs (261 to 262 atoms): 111 to 173 s each on one H200.", "r²SCAN displacements of hydrogen in our DFT code, 3 runs (264 atoms): 553 to 1,481 s each on 16 vCPUs (AMD EPYC, AMD EPYC 9755)."]}